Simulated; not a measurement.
{"formula": "WO3", "space_group": "P2_1/c", "property": "the cohesive energy", "method": {"name": "diffusion Monte Carlo on cohesion, starting from the crystal as relaxed in r²SCAN", "program": "QMCPACK 4.4.0; Quantum ESPRESSO 7.5", "as_run": ["QMCPACK calculated the energy by diffusion Monte Carlo, with the nodes of LDA's orbitals, for the structure that r²SCAN relaxed, and moved no atom."], "by_quantity": ["cohesive energy: diffusion Monte Carlo"], "in_general": "Fixed-node diffusion Monte Carlo on LDA's orbitals with ccECP pseudopotentials, extrapolated from two supercells and two time steps, without vibrations or spin–orbit coupling. In our tests this set-up missed twelve simple crystals' measurements without zero-point energy (Goldzak et al., 2022) by 0.05 eV per atom on average and 0.12 at most. r²SCAN's average was 0.06. This set-up missed some compounds of Ti or later groups' metals by up to 0.8. Quantum ESPRESSO gives the crystal's orbitals and size corrections, and QMCPACK its energy. The free atoms are QMCPACK's on PySCF's orbitals, or PySCF's alone for H, Li, Be, Na and Mg. Our own scripts extrapolate the energies.", "caveats": ["In our tests, compounds of Nb, Mo, Rh, Pd, W and Pt were bound too weakly, by up to 1.5 eV for each such atom, so the cohesive energy of WO₃ may be up to 0.38 eV per atom too low, beyond its error.", "Spin–orbit coupling, which is left out, lowers the free atoms by about 0.09 eV per atom, by measured or calculated levels, so the cohesive energy of WO₃ is too high by up to about that much, here and in a functional alike.", "The error is that of the walks' statistics and of the extrapolation from two supercells to an endless crystal, with an allowance for the fixed nodes and the pseudopotentials. That allowance, 0.06 eV per atom, mostly cancels between two forms of one formula. But a run scatters by about 0.02, or about its statistical error where that is larger, and such scatter doesn't cancel."]}, "notes": ["QMCPACK calculated the energy by diffusion Monte Carlo, with the nodes of LDA's orbitals, for the structure that r²SCAN relaxed, and moved no atom.", "The error is that of the walks' statistics and of the extrapolation from two supercells to an endless crystal, with an allowance for the fixed nodes and the pseudopotentials. That allowance, 0.06 eV per atom, mostly cancels between two forms of one formula. But a run scatters by about 0.02, or about its statistical error where that is larger, and such scatter doesn't cancel. The statistical error is a chosen aim, which longer walks would lower."], "caution": "Some of these results are doubtful; see the notes after them.", "values": {"cohesive_energy_by_diffusion_Monte_Carlo_in_eV_per_atom": 6.18, "correction_by_diffusion_Monte_Carlo_to_the_cohesive_energy_in_eV_per_atom": null}, "structure": {"cell": {"a": 7.341, "b": 7.554, "c": 10.603, "beta": 133.12}, "sites": [["W", "4e", 0.0331, 0.0301, 0.2807], ["W", "4e", 0.4688, 0.5255, 0.7168], ["O", "4e", 0.0229, 0.2406, 0.7353], ["O", "4e", 0.2134, 0.0106, 0.9951], ["O", "4e", 0.2238, 0.0355, 0.5055], ["O", "4e", 0.2787, 0.5339, 0.2787], ["O", "4e", 0.2801, 0.5336, 0.7807], ["O", "4e", 0.5026, 0.7405, 0.2206]], "relaxed_in": "r²SCAN", "starting_structure": "a measured one from the Crystallography Open Database"}, "notes_on_the_results": {"notes": ["Cohesive energy by diffusion Monte Carlo: 6.18 ± 0.08 eV per atom, from free atoms with the same pseudopotentials, without zero-point motion.", "r²SCAN itself gives 6.44 eV per atom. The difference, −0.26, doesn't count as a correction, since this set-up may have a larger error for such a compound.", "The walks were in supercells of 32 and 96 atoms at a time step of 0.025 Ha⁻¹, and in the smaller at 0.05 too. Their cohesive energies were first corrected in LDA, by +0.031 and −0.001 eV per atom for their k-points, and by −0.234 and −0.078 for their size, after Kwee, Zhang and Krakauer (2008). The extrapolation to an endless crystal then changes the larger's by −0.035, and that to no time step by −0.075. The walks' statistics alone give an error of 0.033. In our tests, compounds of Nb, Mo, Rh, Pd, W and Pt were bound too weakly, by up to 1.5 eV for each such atom, so the cohesive energy of WO₃ may be up to 0.38 eV per atom too low, beyond its error. Spin–orbit coupling, which is left out, lowers the free atoms by about 0.09 eV per atom, by measured or calculated levels, so the cohesive energy of WO₃ is too high by up to about that much, here and in a functional alike."], "on_the_method": {"uncertainty_of_the_calculation": {"cohesive energy": "0.08 eV per atom"}}}, "run_times": {"this_calculation": ["Quantum ESPRESSO, LDA ground states without and with the KZK finite-size correction (32 atoms, 4×4×4 k-mesh, 420 Ry cutoff): 78 min on 32 vCPUs (AMD EPYC)."]}}